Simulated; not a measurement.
{"material": "Pnma Co₂Si(001) on Pbcn Rh₂S₃(010)", "family": "metals on semiconductors and insulators", "design": {"substrate": "Rh2S3", "film": "Co2Si", "fit": 1}, "method": "One abrupt interface between two stoichiometric slabs in vacuum, at 0 K, with the film strained to the substrate. Indices are on the axes of each space group's standard setting. Each crystal was relaxed beforehand in r²SCAN+rVV10 in VASP. The learned potential PET-MAD ranked its faces and endings, and with D3 chose the arrangement, and but for magnetic metals and some other magnets set the film's thinning and inner displacements and each slab's far face, which DFT holds as they are. r²SCAN+rVV10 in our DFT code (PAW, 480 eV, dipole correction) relaxed up to 6 Å on each side of the interface, and the same atoms of each slab alone, for up to three pairs of endings. The values are those of the pair with the highest work of separation less the cost of its two cuts, which is the potential's less what the bare slabs gain in DFT. Band edges are those of the unstrained bulk crystals in HSE06, plus any spin–orbit shift from r²SCAN in VASP, lined up by the atoms' potentials in each slab's middle, and followed to the interface along any field there.", "check_against_measurements": {"summary": "The barriers were compared with published measurements on 249 pairs, whatever face was measured and with a pair's two barriers related by its measured gap, and were 0.45 eV off for electrons and 0.53 for holes (root mean square), with the largest misses on wide gaps. Their differences between two substrates under one metal beat predicting none, though for electrons only narrowly without the gaps of over 5 eV, but those between two metals on one substrate didn't: they were 0.44 eV off against 0.38, though 70% of those measured at 0.2 eV or more had the right sign. The works were compared with those of 62 pairs, mostly from liquid drops on ceramics or glass and then raised by 28% (the median by which the solid metals' calculated surface energies exceed their liquids' measured surface tensions), and were 0.76 J/m² too high on average, most of all on nitrides, SiC and diamond, and their differences were worse than predicting none (1.04 against 0.54 J/m²). The dipole is unchecked. Where two metals' barriers were calculated to differ by 0.65 eV or more, the measured difference was typically a third of that, so a ranking of metals is the calculation's, and may not hold in real contacts. The 25 electron barriers that were calculated at 0.6 eV or less, with 1.5 eV or more for holes, were 0.5 eV too low on average. About a fifth of the library was added after this comparison: most of its magnets, ordered alloys and semimetals, every crystal of over 24 atoms, and those with Pr, Nd or a noble gas. Eleven electron barriers with those metals, seven of them Cr's, were then 0.77 eV off, or 0.43 without Cr on BN, which was 2.2 eV too low. Three more were stopped unfinished.", "properties": {"electron barrier": {"bar": "missed, with an error in a change of substrate of 0.63 eV, against a bar of 0.40 and 1.31 for predicting no change", "least_change_taken_as_resolved": "0.65 eV"}, "hole barrier": {"bar": "missed, with an error in a change of substrate of 0.80 eV, against a bar of 0.40 and 1.71 for predicting no change", "least_change_taken_as_resolved": "0.8 eV"}}, "failed": {"a barrier's change between two metals on one substrate": "an error of 0.44 eV, against a bar of 0.40 and 0.38 for predicting no change", "work of separation": "an error in a change of 1.04 J/m², against a bar of 0.45 and 0.54 for predicting no change"}}, "known_limit": "Against measurements of liquid metals on crystals with a gap, this method's works of separation did worse than predicting no change. They are those of ideal, clean faces, and can be many times the measured ones, above all on diamond, SiC and nitrides.", "warnings": ["Co₂Si is taken to have no magnetic order, and so has no spin here, whether or not r²SCAN would give it a moment.", "Nothing tests how far the two crystals would react in time, or whether this interface could be grown. Other faces, endings or oxygen contents can give very different values."], "caution": "Some of these results are doubtful; see the notes after them.", "substrate": {"formula": "Rh2S3", "space_group": "Pbcn", "lattice_lengths_A": [8.486, 5.989, 6.145], "face": "(010)", "cells_in_the_ending": 1, "outer_planes_before_relaxing": "S, S₂ at 0.4 Å, Rh₄ at 1.2 Å, S₂ at 2.1 Å", "on_the_relaxed_bare_face": "each element's outermost atom lies at a depth of 0.0 Å for S and 1.2 Å for Rh", "hse06_gap_eV": 1.14, "r2scan_rvv10_gap_without_spin_orbit_coupling_eV": 0.46, "spin_orbit_coupling_included": true, "bare_ionisation_energy_eV": 6.22, "bare_electron_affinity_eV": 5.07}, "film": {"formula": "Co2Si", "space_group": "Pnma", "lattice_lengths_A": [4.798, 3.659, 6.982], "face": "(001)", "cells_in_the_ending": 1, "outer_planes_before_relaxing": "CoSi, Co at 1.1 Å, Co at 1.5 Å, CoSi at 2.4 Å", "on_the_relaxed_bare_face": "each element's outermost atom lies at a depth of 0.0 Å for Co and 0.2 Å for Si", "note": "The lattice lengths are the unstrained crystal's, and the bare levels the strained film's.", "bare_work_function_eV": 4.65}, "fit": "3 cells of Co₂Si(001) on 1 of Rh₂S₃(010), with [1-10] along [001], in 52.1 Å² and 152 atoms; the film is strained by +3.9% and −4.7% in the plane and +1.2% along its normal", "values": {"electron_barrier_eV": 0.59, "hole_barrier_eV": 0.55, "work_of_separation_J_per_m2": 3.09, "shortest_distance_across_A": 2.03, "interface_dipole_eV": -1.02}, "standard_errors": {}, "definitions": {"electron_barrier_eV": "The substrate's conduction edge less the Fermi level.", "hole_barrier_eV": "The Fermi level less the substrate's valence edge.", "work_of_separation_J_per_m2": "The energy to part the interface into two relaxed slabs, with the film still strained.", "shortest_distance_across_A": "The shortest distance between an atom of the substrate and one of the film.", "interface_dipole_eV": "How far joining raises the film's levels against the substrate's, from where a common vacuum level puts them."}, "search": ["the learned potential PET-MAD, with D3's dispersion, relaxed 32 placings, and has a work of separation of 3.35 J/m² for this one", "Rh₂S₃ ends, before relaxing and in one cell of its face, in S, S₂ at 0.4 Å, Rh₄ at 1.2 Å, S₂ at 2.1 Å", "Co₂Si ends, before relaxing and in one cell of its face, in CoSi, Co at 1.1 Å, Co at 1.5 Å, CoSi at 2.4 Å"], "other_endings": [], "bonding": "shortest distance across 2.03 Å (Co–S, the film's atom first); contacts within 1.17 times their covalent radii and 0.7 Å of both atoms' shortest: Co–S 17.3 per nm² at 2.03–2.58 Å, Si–Rh 7.7 per nm² at 2.48–2.95 Å, Co–Rh 5.8 per nm² at 2.54–2.65 Å", "structure": {"cell_A": [[6.145, 0.0, 0.0], [0.0, 8.486, 0.0], [0.0, 0.0, 50.4]], "symbols": "S S S Rh Rh Rh Rh S S S S S S Rh Rh Rh Rh S S S S S S Rh Rh Rh Rh S S S S S S Rh Rh Rh Rh S S S S S S Rh Rh Rh Rh S S S S S S Rh Rh Rh Rh S S S S S S Rh Rh Rh Rh S S S S S S Rh Rh Rh Rh S S S Co Si Co Co Si Co Co Si Co Co Si Co Co Si Co Co Si Co Co Si Co Co Si Co Co Si Co Co Si Co Co Si Co Co Si Co Co Si Co Co Si Co Co Si Co Co Si Co Co Si Co Co Si Co Co Si Co Co Si Co Co Si Co Co Si Co Co Si Co Co Si Co", "substrate_atoms": 80, "positions_from_the_learned_potential_A": [[4.6, 4.24, 6.64], [3.76, 7.21, 6.94], [5.45, 1.28, 6.94], [5.91, 7.6, 7.87], [3.31, 0.88, 7.87], [2.96, 5.17, 7.82], [0.12, 3.32, 7.82], [0.68, 5.53, 8.52], [2.39, 2.95, 8.52], [1.54, 8.48, 8.98], [4.61, 0.0, 9.54], [5.51, 2.97, 9.92], [3.71, 5.52, 9.92], [3.25, 3.33, 10.71], [5.97, 5.15, 10.71], [0.2, 0.91, 10.74], [2.88, 7.57, 10.74], [2.42, 1.28, 11.57], [0.65, 7.2, 11.57], [1.54, 4.24, 11.94], [4.61, 4.24, 12.52], [3.73, 7.2, 12.88], [5.49, 1.29, 12.88], [5.94, 7.58, 13.72], [3.27, 0.91, 13.72], [2.87, 5.15, 13.73], [0.2, 3.34, 13.73], [0.65, 5.53, 14.57], [2.42, 2.96, 14.57], [1.54, 0.0, 14.93], [4.61, 0.0, 15.51], [5.49, 2.96, 15.88], [3.73, 5.53, 15.88], [3.27, 3.34, 16.71], [5.94, 5.15, 16.71], [0.2, 0.91, 16.73], [2.87, 7.58, 16.73], [2.42, 1.29, 17.56], [0.65, 7.2, 17.56], [1.54, 4.24, 17.93], [4.61, 4.24, 18.51], [3.73, 7.2, 18.87], [5.49, 1.29, 18.87], [5.94, 7.58, 19.71], [3.27, 0.91, 19.71], [2.87, 5.15, 19.72], [0.2, 3.34, 19.72], [0.65, 5.53, 20.56], [2.42, 2.96, 20.56], [1.54, 0.0, 20.92], [4.61, 0.0, 21.5], [5.49, 2.96, 21.87], [3.73, 5.53, 21.87], [3.27, 3.34, 22.7], [5.94, 5.15, 22.7], [0.2, 0.91, 22.72], [2.87, 7.58, 22.72], [2.42, 1.29, 23.55], [0.65, 7.2, 23.55], [1.54, 4.24, 23.92], [4.61, 4.24, 24.5], [3.71, 7.2, 24.86], [5.51, 1.28, 24.86], [5.96, 7.58, 25.69], [3.27, 0.92, 25.69], [2.87, 5.15, 25.72], [0.21, 3.31, 25.69], [0.63, 5.53, 26.5], [2.45, 2.95, 26.56], [1.54, 0.02, 26.95], [4.62, 8.46, 27.43], [5.56, 2.88, 27.86], [3.68, 5.61, 27.87], [3.48, 3.47, 28.82], [5.86, 5.05, 28.55], [0.17, 0.86, 28.74], [2.85, 7.63, 28.72], [3.24, 1.26, 29.8], [0.1, 7.17, 29.73], [1.51, 4.29, 29.81], [3.73, 5.78, 43.76], [5.69, 7.12, 43.58], [3.68, 3.63, 42.79], [5.75, 5.05, 42.44], [3.75, 5.78, 41.54], [5.88, 7.26, 41.27], [4.17, 3.95, 40.4], [0.22, 5.47, 40.09], [4.36, 6.19, 39.3], [0.26, 7.6, 38.86], [4.33, 4.06, 38.1], [0.09, 5.37, 37.79], [3.83, 5.84, 36.88], [5.73, 7.15, 36.57], [3.67, 3.6, 35.81], [5.71, 5.02, 35.38], [3.7, 5.73, 34.6], [5.88, 7.29, 34.29], [4.14, 3.95, 33.37], [0.26, 5.48, 33.19], [4.37, 6.19, 32.31], [0.36, 7.59, 31.89], [4.44, 4.16, 31.04], [0.11, 5.4, 31.0], [5.78, 2.95, 43.76], [1.59, 4.29, 43.58], [5.73, 0.8, 42.79], [1.66, 2.22, 42.44], [5.79, 2.95, 41.54], [1.78, 4.43, 41.27], [0.08, 1.12, 40.4], [2.27, 2.64, 40.09], [0.26, 3.36, 39.3], [2.3, 4.77, 38.86], [0.24, 1.23, 38.1], [2.14, 2.54, 37.79], [5.87, 3.01, 36.88], [1.64, 4.32, 36.57], [5.71, 0.78, 35.82], [1.6, 2.2, 35.37], [5.7, 2.9, 34.6], [1.81, 4.42, 34.29], [0.1, 1.12, 33.41], [2.23, 2.63, 33.08], [0.19, 3.36, 32.36], [2.33, 4.79, 31.81], [0.16, 1.31, 31.17], [1.94, 2.51, 30.78], [1.68, 0.13, 43.76], [3.64, 1.47, 43.58], [1.63, 6.46, 42.79], [3.7, 7.88, 42.44], [1.7, 0.12, 41.54], [3.83, 1.6, 41.27], [2.13, 6.77, 40.4], [4.32, 8.29, 40.09], [2.31, 0.53, 39.3], [4.35, 1.95, 38.86], [2.29, 6.89, 38.1], [4.19, 8.2, 37.79], [1.78, 0.18, 36.88], [3.69, 1.49, 36.57], [1.62, 6.44, 35.8], [3.67, 7.85, 35.37], [1.67, 0.09, 34.58], [3.81, 1.59, 34.27], [2.17, 6.79, 33.39], [4.35, 8.32, 33.02], [2.32, 0.52, 32.26], [4.25, 2.01, 31.81], [2.58, 6.95, 31.09], [4.5, 8.28, 30.66]], "relaxed_positions_A": [[4.6, 4.24, 6.64], [3.76, 7.21, 6.94], [5.45, 1.28, 6.94], [5.91, 7.6, 7.87], [3.31, 0.88, 7.87], [2.96, 5.17, 7.82], [0.12, 3.32, 7.82], [0.68, 5.53, 8.52], [2.39, 2.95, 8.52], [1.54, 8.48, 8.98], [4.61, 0.0, 9.54], [5.51, 2.97, 9.92], [3.71, 5.52, 9.92], [3.25, 3.33, 10.71], [5.97, 5.15, 10.71], [0.2, 0.91, 10.74], [2.88, 7.57, 10.74], [2.42, 1.28, 11.57], [0.65, 7.2, 11.57], [1.54, 4.24, 11.94], [4.61, 4.24, 12.52], [3.73, 7.2, 12.88], [5.49, 1.29, 12.88], [5.94, 7.58, 13.72], [3.27, 0.91, 13.72], [2.87, 5.15, 13.73], [0.2, 3.34, 13.73], [0.65, 5.53, 14.57], [2.42, 2.96, 14.57], [1.54, 0.0, 14.93], [4.61, 0.0, 15.51], [5.49, 2.96, 15.88], [3.73, 5.53, 15.88], [3.27, 3.34, 16.71], [5.94, 5.15, 16.71], [0.2, 0.91, 16.73], [2.87, 7.58, 16.73], [2.42, 1.29, 17.56], [0.65, 7.2, 17.56], [1.54, 4.24, 17.93], [4.61, 4.24, 18.51], [3.73, 7.2, 18.87], [5.49, 1.29, 18.87], [5.94, 7.58, 19.71], [3.27, 0.91, 19.71], [2.87, 5.15, 19.72], [0.2, 3.34, 19.72], [0.65, 5.53, 20.56], [2.42, 2.96, 20.56], [1.54, 0.0, 20.92], [4.61, 0.0, 21.5], [5.49, 2.96, 21.87], [3.73, 5.53, 21.87], [3.27, 3.34, 22.7], [5.94, 5.15, 22.7], [0.2, 0.91, 22.72], [2.87, 7.58, 22.72], [2.42, 1.29, 23.55], [0.65, 7.2, 23.55], [1.54, 4.24, 23.92], [4.61, 4.24, 24.5], [3.72, 7.2, 24.86], [5.5, 1.29, 24.85], [5.97, 7.59, 25.68], [3.28, 0.91, 25.7], [2.86, 5.15, 25.75], [0.2, 3.32, 25.7], [0.62, 5.54, 26.53], [2.44, 2.95, 26.59], [1.56, -0.02, 27.01], [4.66, 8.47, 27.39], [5.55, 2.87, 27.88], [3.65, 5.57, 27.9], [3.45, 3.44, 28.83], [5.82, 5.04, 28.58], [0.16, 0.81, 28.78], [2.94, 7.62, 28.75], [3.14, 1.22, 29.74], [-0.24, 7.17, 29.83], [1.47, 4.27, 29.88], [3.75, 5.85, 43.84], [5.71, 7.19, 43.66], [3.7, 3.7, 42.87], [5.77, 5.11, 42.52], [3.77, 5.85, 41.62], [5.9, 7.33, 41.35], [4.2, 4.01, 40.48], [0.24, 5.53, 40.17], [4.38, 6.26, 39.38], [0.28, 7.67, 38.94], [4.36, 4.13, 38.18], [0.12, 5.44, 37.87], [3.85, 5.91, 36.96], [5.76, 7.22, 36.65], [3.7, 3.68, 35.88], [5.74, 5.09, 35.44], [3.71, 5.81, 34.65], [5.91, 7.34, 34.37], [4.17, 4.02, 33.42], [0.24, 5.52, 33.23], [4.34, 6.24, 32.34], [0.31, 7.67, 31.93], [4.47, 4.19, 31.06], [0.16, 5.46, 31.03], [5.8, 3.02, 43.84], [1.61, 4.36, 43.66], [5.75, 0.87, 42.87], [1.68, 2.29, 42.52], [5.82, 3.02, 41.62], [1.8, 4.5, 41.35], [0.1, 1.18, 40.48], [2.29, 2.7, 40.17], [0.28, 3.43, 39.38], [2.33, 4.84, 38.94], [0.26, 1.3, 38.18], [2.16, 2.61, 37.87], [5.9, 3.08, 36.96], [1.66, 4.39, 36.65], [5.75, 0.85, 35.89], [1.64, 2.26, 35.43], [5.74, 2.98, 34.66], [1.83, 4.49, 34.36], [0.11, 1.17, 33.46], [2.25, 2.68, 33.13], [0.2, 3.39, 32.37], [2.37, 4.79, 31.83], [0.14, 1.35, 31.2], [1.96, 2.49, 30.8], [1.71, 0.19, 43.84], [3.66, 1.53, 43.66], [1.66, 6.52, 42.87], [3.73, 7.94, 42.52], [1.72, 0.19, 41.62], [3.85, 1.67, 41.35], [2.15, 6.84, 40.48], [4.34, 8.36, 40.17], [2.33, 0.6, 39.38], [4.37, 2.01, 38.94], [2.31, 6.96, 38.18], [4.21, 8.27, 37.87], [1.8, 0.25, 36.96], [3.71, 1.56, 36.65], [1.65, 6.51, 35.87], [3.7, 7.92, 35.43], [1.68, 0.14, 34.64], [3.86, 1.67, 34.36], [2.16, 6.83, 33.42], [4.34, 8.37, 33.12], [2.31, 0.55, 32.32], [4.26, 2.06, 31.92], [2.47, 6.98, 31.1], [4.4, 8.35, 30.75]], "largest_force_eV_per_A": 0.05}, "notes_on_the_results": {"warnings": ["Alone, the slab of Rh₂S₃ has states deep in its gap, as a face that isn't fully reconstructed does. Its bare levels, the dipole and the work may therefore be far from a real surface's, and so may the line-up where the crystals hardly bond.", "Co₂Si relaxed to a volume 6% under that of the measured structure from which it started."]}, "run_times": ["structure search with the learned potential PET-MAD and D3 (152 atoms): 517 s on 16 vCPUs (AMD EPYC).", "r²SCAN+rVV10 potentials and edges of a bulk crystal in our DFT code (20 atoms): 7 s on 16 vCPUs (AMD EPYC).", "HSE06 band edges of a bulk crystal in our DFT code (20 atoms): 10 s on 60 vCPUs (AMD EPYC).", "r²SCAN+rVV10 relaxation of a slab in our DFT code, 3 runs (72 to 152 atoms): 118 to 950 s each on 16 vCPUs (Intel Xeon).", "r²SCAN+rVV10 single point of a slab in our DFT code, 3 runs (72 to 152 atoms): 101 to 482 s each on 16 vCPUs (Intel Xeon)."]}